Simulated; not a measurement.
{"title": "NH₂* + H* → NH₃(g), at two neighbouring top atoms (Ga–NH₂ and Ga–H) on otherwise H-covered GaN(0001), strained by −3.0% in its plane", "sort": "recombinative desorption", "process": "epitaxy on GaN from the vapour, or its doping, pretreatment or contamination", "equation": "NH₂* + H* → NH₃(g)", "surface": "H-covered GaN(0001), strained by −3.0% in its plane: the face that ends in Ga. Three top atoms in four bear H, except at the reacting site. The site is two neighbouring top atoms (Ga and Ga), of which the first bears NH₂ and the second H. In the equation, * marks a group on the surface.", "series": [{"series": "recombinative desorption, as the strain changes (reaction: NH₂* + H* → NH₃(g); crystal: GaN; face: (0001); cover of the other sites: H; at two neighbouring top atoms (Ga–NH₂ and Ga–H), with one top atom in four uncovered)", "what_changes": "the strain", "here": "strained by −3.0% in its plane"}, {"series": "recombinative desorption, as the reaction changes (crystal: GaN; face: (0001); cover of the other sites: H; site: two neighbouring top atoms; strain: strained by −3.0% in its plane)", "what_changes": "the reaction", "here": "NH₂* + H* → NH₃(g), at two neighbouring top atoms (Ga–NH₂ and Ga–H), with one top atom in four uncovered"}], "method": {"slab": "The slab has 8 atomic layers, and was built, before its strain, at the bulk's r²SCAN+rVV10 lattice constants. Its lowest two layers are held, as is the underside's ending of H on three dangling bonds in four and BF₃ on the fourth. The top's reconstruction and cover were chosen, and weren't tested against others. For this record DFT relaxed all but the 45 held atoms of the slab's 128 (Ga₄₈B₃N₄₉H₁₉F₉), in a periodic cell of 10.67 by 10.67 Å at 120° (0.99 nm²) that is 25 Å high.", "dft": "Plane-wave PAW DFT in our DFT code, with a cutoff of 570 eV (around which the plane waves fade out), a 2×2 mesh of k-points shifted from Γ by 0.5 and 0.5 of a step, Gaussian smearing of 0.02 eV and a dipole correction. Each gas is one molecule in a box, at the same cutoff. Structures were converged on r²SCAN+rVV10's own forces, to 0.03 eV/Å unless a doubt says otherwise, by our optimiser, in which a learned potential only chooses the next point. Each energy is then a single point with a search for lower electronic states, magnetic ones included. The values in HSE06-D3(BJ), rev-vdW-DF2, RPBE and ωB97M-V are such single points on r²SCAN+rVV10's structures, and not those methods' own minima or saddles. RPBE has no dispersion term, so can put a state that dispersion binds, as it does a large adsorbed molecule, far too high.", "search": "Paths were searched with the potential PET-MAD (PET-MAD-S 1.6, learned from r²SCAN without spin), with D3(BJ) added. From 1 choice of reacting atoms it relaxed 103 poses with the bonds half made, tried to climb from 9 of them to saddles, and drove the bonds from 10 other starts, and found 17 paths, repeats included. 2 of the lowest paths were then tried in DFT. The record gives one that runs downhill from the gas if there is one, and otherwise the lowest, preferring those without side reactions. Each saddle has a negative curvature in DFT, and was followed down on both sides. A lower path, or another reaction altogether, may exist.", "zero_point_terms": "They are harmonic, from the vibrations of 12 atoms at and around the reacting bonds, with all the others held. Each is for r²SCAN+rVV10's own states, and needn't suit a method whose value is between others."}, "known_errors": ["This sort of step missed our check against measurements. Against 6 measured barriers to the desorption of H₂ from Si, Ge and diamond, and of HCl and HBr from Ge, with zero-point terms added and the lowest of our mechanisms for each, r²SCAN+rVV10 was off by 0.33 eV on average (15% of their mean size), and too high in 4. On the same structures the error was 0.34 eV (15%) in HSE06-D3(BJ), 0.43 eV (19%) in rev-vdW-DF2, 0.49 eV (21%) in RPBE. Of 8 differences over 0.3 eV between those cases, r²SCAN+rVV10 had the right sign in 8, and was off by 0.63 eV (39%) on average. Most of the references rest on desorption peaks with an assumed prefactor, and are uncertain by about 15%. The largest misses, on diamond, are each for one mechanism. ", "In 94 random steps of this kind, a second search with two to four times the tries found a path more than 0.1 eV lower, or one with no barrier, in 6, where barriers averaged 1.0 eV. Six slower ones hadn't ended, and neither search can find a mechanism that wasn't among its routes.", "On our structures, mostly of non-metals, VASP's single points repeated 133 of r²SCAN+rVV10's barriers to 0.008 eV on average (1% of their mean size), and 159 reaction energies to 0.012 eV (1%). A finer k-mesh moved such values by under 0.01 eV on average (under 1%), and by 0.17 eV at most.", "Energies are electronic ones, extrapolated to no smearing, with no zero-point, thermal or entropy terms and no spin–orbit coupling. They hold for this slab and coverage, and the slab's size wasn't varied for this case."], "doubts": ["Some of these results are doubtful; see the notes after them."], "reacting_bonds": {"site_and_mechanism": "the two groups join and leave", "bonds_to_form": ["N126–H125"], "bonds_to_break": ["Ga3–H125"], "bonds_free_to_break_or_stay": ["Ga6–N126"]}, "outcome": "One saddle was found on the path. The path's largest rise is from the surface before the step to the products apart.", "values": [{"quantity": "barrier", "definition": "The energy of the saddle less that of the surface before the step.", "eV": {"r²SCAN+rVV10": 1.76, "HSE06-D3(BJ)": 1.84, "rev-vdW-DF2": 1.58, "RPBE": 1.52, "ωB97M-V": 2.03}, "agreement": "The slab's 4 methods with dispersion span 0.45 eV, or 26% of r²SCAN+rVV10's value.", "zero_point_term_to_add_eV": {"r²SCAN+rVV10": -0.09}}, {"quantity": "reverse barrier", "definition": "The energy of the saddle less that of the path's end.", "eV": {"r²SCAN+rVV10": 0.4, "HSE06-D3(BJ)": 0.46, "rev-vdW-DF2": 0.44, "RPBE": 0.46, "ωB97M-V": 0.58}, "agreement": "The slab's 4 methods with dispersion span 0.18 eV, or 45% of r²SCAN+rVV10's value.", "zero_point_term_to_add_eV": {"r²SCAN+rVV10": -0.17}}, {"quantity": "largest rise", "definition": "Each method's own largest rise from one state to a later one, between the reactants and the products, among the states that it calculated. In r²SCAN+rVV10 it's from the surface before the step to the products apart.", "eV": {"r²SCAN+rVV10": 2.99, "HSE06-D3(BJ)": 3.09, "rev-vdW-DF2": 2.75, "RPBE": 2.13, "ωB97M-V": 3.25}, "agreement": "The slab's 4 methods with dispersion span 0.50 eV, or 17% of r²SCAN+rVV10's value.", "zero_point_term_to_add_eV": {"r²SCAN+rVV10": -0.04}}, {"quantity": "reaction energy", "definition": "The energy of the products apart less that of the surface before the step. It's negative where the step releases energy. The surface after is the lowest of 2 relaxed forms.", "eV": {"r²SCAN+rVV10": 2.99, "HSE06-D3(BJ)": 3.09, "rev-vdW-DF2": 2.75, "RPBE": 2.13, "ωB97M-V": 3.25}, "agreement": "The slab's 4 methods with dispersion agree on the sign, and span 0.50 eV, or 17% of r²SCAN+rVV10's value. RPBE, without dispersion, has the same sign as r²SCAN+rVV10.", "zero_point_term_to_add_eV": {"r²SCAN+rVV10": -0.04}}, {"quantity": "reaction energy before anything leaves", "definition": "The energy of the path's end less that of the surface before the step.", "eV": {"r²SCAN+rVV10": 1.36, "HSE06-D3(BJ)": 1.37, "rev-vdW-DF2": 1.14, "RPBE": 1.06, "ωB97M-V": 1.45}, "agreement": "The slab's 4 methods with dispersion agree on the sign, and span 0.31 eV, or 23% of r²SCAN+rVV10's value. RPBE, without dispersion, has the same sign as r²SCAN+rVV10.", "zero_point_term_to_add_eV": {"r²SCAN+rVV10": 0.08}}, {"quantity": "desorption energy of what leaves", "definition": "The energy of the products apart less that of the path's end. It includes the surface's relaxation afterwards, and no barrier to it was searched for.", "eV": {"r²SCAN+rVV10": 1.63, "HSE06-D3(BJ)": 1.71, "rev-vdW-DF2": 1.61, "RPBE": 1.06, "ωB97M-V": 1.8}, "agreement": "The slab's 4 methods with dispersion agree on the sign, and span 0.19 eV, or 12% of r²SCAN+rVV10's value. RPBE, without dispersion, has the same sign as r²SCAN+rVV10.", "zero_point_term_to_add_eV": {"r²SCAN+rVV10": -0.12}}], "rate_constants": {"about": "log₁₀ of rates in s⁻¹ over one saddle at one site, by harmonic transition-state theory. Each takes its method's energies, and r²SCAN+rVV10's quantum vibrations of the atoms that the zero-point terms cover, with those under 50 cm⁻¹ raised to that. The spread is that of the methods with dispersion. It isn't the whole error, since tunnelling, other paths, anharmonic motion and the other atoms' entropy are left out. None is given where a barrier is too low for the theory, or from a molecule that the method binds by under 3kT. They haven't been checked against measurements, and aren't rates of growth or etching.", "tables": [{"of": "From the surface before the step over the saddle. The products lie above this saddle, so the whole step can be far slower.", "rates": [{"celsius": 700, "log10_per_second": {"r²SCAN+rVV10": 5.0, "HSE06-D3(BJ)": 4.6, "rev-vdW-DF2": 5.9, "RPBE": 6.2, "ωB97M-V": 3.6}, "spread_in_decades": 2.3}, {"celsius": 900, "log10_per_second": {"r²SCAN+rVV10": 6.5, "HSE06-D3(BJ)": 6.2, "rev-vdW-DF2": 7.3, "RPBE": 7.5, "ωB97M-V": 5.3}, "spread_in_decades": 2.0}, {"celsius": 1100, "log10_per_second": {"r²SCAN+rVV10": 7.6, "HSE06-D3(BJ)": 7.3, "rev-vdW-DF2": 8.3, "RPBE": 8.5, "ωB97M-V": 6.6}, "spread_in_decades": 1.7}]}, {"of": "Backwards from the path's end over the saddle. The molecule can desorb instead, so this doesn't rank gases by how readily they react.", "rates": [{"celsius": 700, "log10_per_second": {"r²SCAN+rVV10": 11.2, "HSE06-D3(BJ)": 10.9, "rev-vdW-DF2": 11.0, "RPBE": 10.9, "ωB97M-V": 10.3}, "spread_in_decades": 0.9}, {"celsius": 900, "log10_per_second": {"r²SCAN+rVV10": 11.5, "HSE06-D3(BJ)": 11.2, "rev-vdW-DF2": 11.3, "RPBE": 11.2, "ωB97M-V": 10.7}, "spread_in_decades": 0.8}, {"celsius": 1100, "log10_per_second": {"r²SCAN+rVV10": 11.7, "HSE06-D3(BJ)": 11.4, "rev-vdW-DF2": 11.5, "RPBE": 11.5, "ωB97M-V": 11.0}, "spread_in_decades": 0.7}]}]}, "states": {"about": "All of these are r²SCAN+rVV10's, unless a key names another method. An atom's number is its place in the cell, and a bonded neighbour is any atom within about 1.3 times the sum of the covalent radii, which at a saddle can be a mere contact. Energies count from the surface before the step, with any arriving gas far away. An imaginary wavenumber is from DFT's curvature along a direction that the optimiser's model gave, so its size is a lower limit. Stiff vibrations are the harmonic ones above 1300 cm⁻¹, of the atoms around the reacting bonds alone. Atoms' moments are Hirshfeld's. A slab's gap and edges are those of the whole thin slab at its k-points, surface states and underside included, so they aren't the material's own. Those points omit Γ, so they can overstate even the slab's gap, and serve only to compare states. Where a molecule has no bound empty level, its LUMO is a state of its box. The dipole is the whole cell's, and is positive where its positive end is on top.", "in_order": [{"state": "the surface before the step", "is": "a minimum", "energy_eV": 0.0, "lengths_Å": {"N126–H125": 2.78, "Ga3–H125": 1.55, "Ga6–N126": 2.06}, "stiff_vibrations_per_cm": [1539, 1946, 3438, 3534], "bonded_neighbours_Å": {"Ga3": "H125 1.55, N15 1.92, N13 1.93, N17 1.94", "Ga6": "N16 1.89, N17 1.90, N20 1.94, N126 2.06", "H125": "Ga3 1.55", "N126": "H128 1.02, H127 1.02, Ga6 2.06, Ga1 2.08"}, "bader_charges_e": {"Ga3": 1.51, "Ga6": 1.67, "H125": -0.4, "N126": -1.31}, "gap_eV": {"r²SCAN+rVV10": 3.07, "HSE06-D3(BJ)": 3.98}, "band_edges_from_the_vacuum_eV": {"r²SCAN+rVV10": {"highest_filled": -6.19, "lowest_empty": -3.12}, "HSE06-D3(BJ)": {"highest_filled": -6.72, "lowest_empty": -2.74}}, "dipole_e_Å": 1.13}, {"state": "the path's start", "is": "a minimum", "energy_eV": 0.0, "lengths_Å": {"N126–H125": 2.77, "Ga3–H125": 1.55, "Ga6–N126": 2.06}}, {"state": "the saddle", "is": "a saddle", "energy_eV": 1.76, "lengths_Å": {"N126–H125": 1.4, "Ga3–H125": 1.83, "Ga6–N126": 1.94}, "angles_deg": {"Ga3–H125–N126": 139, "Ga6–N126–H125": 94}, "imaginary_wavenumber_per_cm": 1218, "stiff_vibrations_per_cm": [1306, 1551, 3465, 3566], "bonded_neighbours_Å": {"Ga3": "H125 1.83, N15 2.01, N13 2.02, N17 2.03", "Ga6": "N17 1.89, N16 1.91, N20 1.91, N126 1.94", "H125": "Ga3 1.83", "N126": "H128 1.01, H127 1.02, Ga6 1.94"}, "bader_charges_e": {"Ga3": 0.95, "Ga6": 1.7, "H125": 0.13, "N126": -1.21}, "gap_eV": {"r²SCAN+rVV10": 1.61, "HSE06-D3(BJ)": 2.25}, "dipole_e_Å": 1.1, "other_bonds_since_the_reactants": "Ga1–N126 parted"}, {"state": "the path's end", "is": "a minimum", "energy_eV": 1.36, "lengths_Å": {"N126–H125": 1.03, "Ga3–H125": 2.69, "Ga6–N126": 2.03}, "stiff_vibrations_per_cm": [1605, 1625, 3179, 3440, 3540], "bonded_neighbours_Å": {"Ga3": "N13 2.06, N15 2.07, N17 2.07", "Ga6": "N17 1.86, N16 1.90, N20 1.90, N126 2.03", "H125": "N126 1.03", "N126": "H128 1.02, H127 1.02, H125 1.03, Ga6 2.03"}, "bader_charges_e": {"Ga3": 0.66, "Ga6": 1.69, "H125": 0.43, "N126": -1.19}, "gap_eV": {"r²SCAN+rVV10": 1.26, "HSE06-D3(BJ)": 1.79}, "dipole_e_Å": 1.24, "other_bonds_since_the_reactants": "Ga1–N126 parted"}, {"state": "the surface after the step", "is": "a minimum", "bonded_neighbours_Å": {"Ga3": "N17 1.93, N13 1.95, N15 1.97", "Ga6": "N17 1.93, N16 1.95, N20 1.97"}, "bader_charges_e": {"Ga3": 1.13, "Ga6": 1.13}, "moments_muB": {"cell": 0.0, "Ga3": -0.49, "Ga6": 0.49}, "gap_eV": {"r²SCAN+rVV10": 1.49, "HSE06-D3(BJ)": 1.96}, "band_edges_from_the_vacuum_eV": {"r²SCAN+rVV10": {"highest_filled": -5.35, "lowest_empty": -3.85}, "HSE06-D3(BJ)": {"highest_filled": -5.52, "lowest_empty": -3.56}}, "dipole_e_Å": 0.84}, {"state": "the leaving gas", "is": "a molecule of NH₃", "lengths_Å": {"N126–H125": 1.01}, "stiff_vibrations_per_cm": [1669, 1670, 3474, 3592, 3593], "bonded_neighbours_Å": {"H125": "N126 1.01", "N126": "H127 1.01, H128 1.01, H125 1.01"}, "bader_charges_e": {"H125": 0.35, "N126": -1.05}, "homo_lumo_gap_eV": {"r²SCAN+rVV10": 6.23, "HSE06-D3(BJ)": 6.76}}]}, "structures": {"about": "Positions in Å of the reacting groups and the atoms that hold them, with the vacuum along +z. The slab is periodic in its plane, so two bonded atoms may be printed a cell apart. The minima and saddles are r²SCAN+rVV10's.", "the path's start": "Ga1 3.55 0.14 16.48; Ga3 0.83 1.54 16.61; Ga6 3.54 2.91 16.49; N13 1.76 0.02 15.86; N15 -0.91 1.50 15.80; N16 4.55 1.54 15.66; N17 1.76 3.06 15.85; N20 4.43 4.54 15.96; H125 0.67 1.59 18.15; N126 3.44 1.53 18.02; H127 4.30 1.53 18.57; H128 2.66 1.53 18.67", "the saddle": "Ga1 3.53 -0.01 16.15; Ga3 0.92 1.56 16.85; Ga6 3.51 3.07 16.52; N13 1.72 0.00 15.83; N15 -0.84 1.50 15.88; N16 4.47 1.56 15.85; N17 1.76 3.09 15.81; N20 4.47 4.59 15.87; H125 2.04 2.05 18.21; N126 3.21 2.79 18.41; H127 3.93 2.29 18.92; H128 2.92 3.59 18.96", "the path's end": "Ga1 3.51 0.00 16.20; Ga3 0.94 1.54 16.94; Ga6 3.52 3.08 16.45; N13 1.71 -0.01 15.82; N15 -0.84 1.50 15.88; N16 4.47 1.56 15.86; N17 1.76 3.09 15.83; N20 4.48 4.61 15.85; H125 2.70 2.51 18.73; N126 3.54 3.06 18.48; H127 4.37 2.58 18.84; H128 3.48 3.97 18.93"}, "notes_on_the_results": {"doubts": ["As relaxed, the surface differs from the surface as it was built and described: it has gained 1 Ga–N bond."]}, "run_times": ["relaxations with the learned potential PET-MAD and D3(BJ) (128 atoms): 113 s on 8 vCPUs (Intel Xeon).", "search for the step's paths with the learned potential PET-MAD and D3(BJ) (128 atoms): 1,637 s on 16 vCPUs (Intel Xeon).", "r²SCAN+rVV10 relaxation in our DFT code, with the learned potential PET-MAD choosing the steps, 5 runs (124 to 128 atoms): 84 to 534 s each on 16 vCPUs (AMD EPYC, Intel Xeon, Intel Xeon 6975P-C).", "r²SCAN+rVV10 single point in our DFT code, with a search for lower electronic states, 9 runs (124 to 128 atoms): 144 to 678 s each on 16 vCPUs (AMD EPYC, Intel Xeon).", "r²SCAN+rVV10 search for saddles and their ends in our DFT code, with the learned potential PET-MAD choosing the steps (128 atoms): 1,980 s on 16 vCPUs (AMD EPYC).", "r²SCAN+rVV10 relaxation of a molecule in our DFT code, with the learned potential PET-MAD choosing the steps (4 atoms): 51 s on 8 vCPUs (Intel Xeon).", "r²SCAN+rVV10 single point of a molecule in our DFT code, with a search for lower electronic states (4 atoms): 43 s on 8 vCPUs (Intel Xeon).", "rev-vdW-DF2 single point of a molecule in our DFT code, with a search for lower electronic states (4 atoms): 28 s on 8 vCPUs (Intel Xeon).", "RPBE single point of a molecule in our DFT code, with a search for lower electronic states (4 atoms): 6 s on 8 vCPUs (AMD EPYC).", "HSE06-D3(BJ) single point of a molecule in our DFT code, with a search for lower electronic states (4 atoms): 11 s on 8 vCPUs (AMD EPYC).", "ωB97M-V single point of a molecule in our DFT code, with a search for lower electronic states (4 atoms): 33 s on 8 vCPUs (AMD EPYC).", "rev-vdW-DF2 single point in our DFT code, with a search for lower electronic states (128 atoms): 322 s on 16 vCPUs (Intel Xeon).", "RPBE single point in our DFT code, with a search for lower electronic states (128 atoms): 213 s on 16 vCPUs (Intel Xeon).", "HSE06-D3(BJ) single point in our DFT code, with a search for lower electronic states (128 atoms): 872 s on 16 vCPUs (AMD EPYC).", "ωB97M-V single point in our DFT code, with a search for lower electronic states (128 atoms): 4,846 s on 16 vCPUs (Intel Xeon).", "rev-vdW-DF2 single points on 3 structures in our DFT code, with a search for lower electronic states (128 atoms): 1,318 s on 16 vCPUs (Intel Xeon).", "RPBE single points on 3 structures in our DFT code, with a search for lower electronic states (128 atoms): 688 s on 16 vCPUs (AMD EPYC).", "HSE06-D3(BJ) single points on 3 structures in our DFT code, with a search for lower electronic states (128 atoms): 1,050 s on 32 vCPUs (AMD EPYC).", "ωB97M-V single points on 3 structures in our DFT code, with a search for lower electronic states (128 atoms): 10,194 s on 32 vCPUs (Intel Xeon).", "r²SCAN+rVV10 force constants by finite differences in our DFT code, 4 runs (124 to 128 atoms): 1,511 to 2,816 s each on 16 vCPUs (AMD EPYC, Intel Xeon).", "r²SCAN+rVV10 force constants by finite differences in our DFT code (4 atoms): 131 s on 8 vCPUs (Intel Xeon)."]}